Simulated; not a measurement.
{"formula": "Sc6FeIr5", "space_group": "Immm", "property": "magnetic ground state among collinear orders", "method": {"name": "r²SCAN", "program": "dft", "known_error": "On metals of V to Ni other than oxides and halides in our tests, it told rightly whether a magnet has a net moment or is an antiferromagnet in 82 of 96, made strong magnets' net moments 14% too large on average, and gave moments to 13 of 22 that have no magnetic order. Its competing phases and elements may have used any of our builds. Put on one zero, their energies agreed within 0.13 meV per atom in nine of ten, but about one magnetic run in fifty ended in another state."}, "notes": ["The moments are spins alone, and a site's is that within a sphere whose radius is about 0.4 of its atom's shortest bond.", "A label such as Sc2 counts that element's sites, in the structure's order.", "The values with spin–orbit coupling rest on a further run, with no atom moved and the spins started along c. All the others leave it out.", "r²SCAN puts the magnetic metals Cr, Fe and Co too low in energy beside many of their compounds, so one that has been made can seem unstable, most of all where that element is among its competing phases.", "Plain r²SCAN's moments in the antiferromagnetic metals that we tested were about right where the measured ones are large, but 1 to 2 μB too high where those are about 2 μB or less. Plain r²SCAN also gives moments, small or large, to many metals that have no magnetic order."], "caution": "Some of these results are doubtful; see the notes after them.", "structure": {"cell": {"a": 4.566, "b": 6.361, "c": 13.712}, "sites": [["Sc", "4g", 0, 0.2499, 0], ["Sc", "8l", 0, 0.2502, 0.3328], ["Fe", "2b", 0, 0.5, 0.5], ["Ir", "2c", 0.5, 0.5, 0], ["Ir", "4i", 0, 0, 0.1655], ["Ir", "4j", 0.5, 0, 0.3335]], "relaxed_in": "r²SCAN", "starting_structure": "a calculated one from the Alexandria database"}, "values": {"magnetic_order": "antiferromagnetic", "kind_of_order_is_decided_in_this_method": true, "net_moment_μB_per_formula_unit": 0.0, "site_moments_μB": {"Sc2": [0.03, -0.03], "Fe": [2.41, -2.41], "Ir1": [0.14, -0.14], "Ir2": [0.06, -0.06], "Ir3": [0.07, -0.07]}, "with_spin_orbit": {"sizes_of_spin_moments_μB": {"Fe": 2.42}}, "without_it_on_the_same_k_points": {"sizes_of_spin_moments_μB": {"Fe": 2.42}}, "list_of_orders_from_another_structure_or_filling": [{"order": "spins opposed in all of the Fe–Fe pairs at 4.52 Å, all at 6.39 Å and half at 7.82 Å (1.0 μB on Fe)", "energy_meV_per_magnetic_atom": -33}, {"order": "spins opposed in none of the Fe–Fe pairs at 4.52 Å, all at 6.39 Å and half at 7.82 Å (0.9 μB on Fe)", "energy_meV_per_magnetic_atom": -29}, {"order": "parallel spins on Fe with the smaller Fe opposed (0.7 to 2.3 μB on Fe)", "energy_meV_per_magnetic_atom": -3.9}, {"order": "no moments", "energy_meV_per_magnetic_atom": -0.1}, {"order": "parallel spins on Fe (0.4 μB on Fe)", "energy_meV_per_magnetic_atom": 0}]}, "ground_state": {"method": "r²SCAN", "program": "dft", "energy_above_hull_meV_per_atom": 30}, "notes_on_the_results": {"notes": ["By their coarse meshes of k-points, the list's energies can be several meV off.", "The runs in the list of orders had another structure, spin state or filling of the orbitals than the ground state, so their energies don't measure the coupling of its spins.", "Spins are opposed in all of the Fe–Fe pairs at 4.57 Å and in none at 6.36 Å. The spins form alternating (101) layers, 4.3 Å apart.", "This is the lowest state found from ten collinear starts. The list's distances and energies, per Fe, are from rougher runs with fewer k-points, on the structure to which parallel spins first relaxed. The order that ends lowest has all at 4.52 Å, none at 6.39 Å and half at 7.82 Å opposed. With the two compared states relaxed and with the full k-points, this state lies 24 meV per Fe below parallel spins. The list leaves out further states.", "Parallel spins end 73 meV per Fe lower from a later start than from their first one, which may come from another structure, other moments or another filling of the orbitals.", "In its magnetic order, a distortion strains the crystal by up to 1.6% and shifts atoms by up to 0.03 Å, which is averaged out in the structure that is given."]}}